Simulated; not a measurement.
{"material": "amorphous Ga₀.₇Al₀.₃O₀.₉₁N₀.₃₉ on InAlAs₂", "family": "amorphous insulators on silicon, germanium and other cubic channels", "design": {"channel": "InAlAs2", "host": "Ga", "guest": "Al", "share": 0.3, "nitrogen": 0.3}, "what": "one cell of amorphous Ga₀.₇Al₀.₃O₀.₉₁N₀.₃₉", "formula": "Al17Ga39N22O51", "method": "Quenched from the melt with the learned potential PET-MAD, which also gave the vibrations, and relaxed with its cell in r²SCAN (our DFT code). The gap with vibrations is from one snapshot, so its difference from the gap at rest is noisy. A gap is at Γ. It passes over one filled level for every 20 anions, and up to as many empty ones that are spread over fewer than ten atoms. The optical permittivity is from r²SCAN in VASP.", "check_against_measurements": {"summary": "This method failed its check, against internal photoemission from one group on 12 channels and photoemission from seven groups on silicon. Between channels, a change in the insulator's conduction edge over the channel's valence edge was 0.68 eV off (root mean square), where 0.5 was allowed and predicting no change gives 0.70. A change of insulator was 0.69 eV off for electrons, against 0.64, and 0.87 for holes, against 0.92. Without silica, both were about twice as far off as predicting no change. Against internal photoemission, the conduction edges of insulators other than silica lay 0.5 eV too low on silicon, on average, and 0.5 eV too high on germanium. Barriers for holes were 0.7 eV too high on average, and Al₂O₃'s and HfO₂'s on silicon 0.9 to 2.3 eV too high. Nine of the alloy channels weren't compared, SiGe among them. The channel's gap, which the barrier for electrons subtracts, is unchecked, as are the density, the permittivity and the bonds.", "properties": {}}, "caveats": ["By our own rule, a cell is partly crystallised if its cations' strongest Bragg peak is over half a perfect crystal's. Glassy ones have 0.15 to 0.4 of it, and some lie between.", "The hybrid's gaps of these glasses can miss those of real films by about 2 eV either way. Silica's is 9.9 eV against a measured 8.9 (Afanas'ev and Stesmans, 2000)."], "quench_ps": 14.7, "partly_crystallised": false, "density_g_cm3": 4.226, "optical_permittivity_zz": 3.638, "gap_ev": {"r2scan": 2.489, "hse06": 3.437, "dielectric_dependent_pbe0": 4.379, "dielectric_dependent_pbe0_with_vibrations": 3.975}, "cations": {"Al": {"anions_around": 4.176, "median_bond_angstrom": 1.793}, "Ga": {"anions_around": 4.026, "median_bond_angstrom": 1.905}}, "largest_force_left_ev_angstrom": 0.017, "structure_from_learned_potential": {"lattice_angstrom": [[11.926, 0.0, 0.0], [0.0, 11.926, 0.0], [0.0, 0.0, 11.926]], "sites_fractional": [["O", 0.2848, 0.1516, 0.5234], ["O", 0.171, 0.4358, 0.2444], ["O", 0.3775, 0.9394, 0.9625], ["O", 0.0035, 0.7921, 0.7292], ["Al", 0.7448, 0.3823, 0.0183], ["O", 0.2554, 0.3014, 0.8502], ["O", 0.8154, 0.5025, 0.499], ["Ga", 0.8765, 0.6688, 0.2321], ["O", 0.8421, 0.1815, 0.7137], ["Al", 0.1388, 0.5865, 0.8941], ["Ga", 0.8598, 0.3638, 0.2616], ["Ga", 0.6809, 0.4938, 0.425], ["Ga", 0.7298, 0.6094, 0.0105], ["Ga", 0.1418, 0.5887, 0.2721], ["Al", 0.268, 0.8186, 0.7068], ["Al", 0.2266, 0.4614, 0.107], ["N", 0.7764, 0.918, 0.7369], ["O", 0.4243, 0.1726, 0.0337], ["Al", 0.3636, 0.6176, 0.7311], ["Ga", 0.4975, 0.9236, 0.2657], ["O", 0.3043, 0.924, 0.6128], ["O", 0.9917, 0.5882, 0.5698], ["O", 0.3791, 0.7528, 0.4558], ["N", 0.739, 0.678, 0.1503], ["Al", 0.1146, 0.3531, 0.3582], ["Ga", 0.6087, 0.6683, 0.2541], ["O", 0.5658, 0.7662, 0.6333], ["Ga", 0.3536, 0.2991, 0.9805], ["O", 0.4816, 0.5953, 0.2066], ["O", 0.5661, 0.0096, 0.6216], ["N", 0.2352, 0.6278, 0.1407], ["Al", 0.2767, 0.0105, 0.8787], ["O", 0.8048, 0.7508, 0.5987], ["O", 0.1673, 0.6436, 0.4064], ["Ga", 0.8747, 0.57, 0.8311], ["Ga", 0.6098, 0.2539, 0.8845], ["O", 0.971, 0.3823, 0.3592], ["N", 0.7216, 0.647, 0.848], ["N", 0.3595, 0.0914, 0.7687], ["O", 0.3948, 0.329, 0.6198], ["Al", 0.3035, 0.2966, 0.5032], ["Ga", 0.3328, 0.8979, 0.4617], ["O", 0.1972, 0.9007, 0.8106], ["O", 0.8277, 0.0981, 0.9426], ["N", 0.7127, 0.3691, 0.8609], ["O", 0.1912, 0.065, 0.9772], ["Ga", 0.8673, 0.6527, 0.4959], ["O", 0.2774, 0.5671, 0.8482], ["Ga", 0.6391, 0.5114, 0.787], ["N", 0.406, 0.5714, 0.5835], ["N", 0.0074, 0.6108, 0.1739], ["O", 0.8407, 0.9377, 0.154], ["Ga", 0.8525, 0.9604, 0.0062], ["O", 0.4574, 0.9802, 0.4082], ["Ga", 0.5222, 0.2765, 0.3667], ["O", 0.6179, 0.4656, 0.6459], ["O", 0.4868, 0.5573, 0.8153], ["Ga", 0.4044, 0.5571, 0.945], ["O", 0.555, 0.8857, 0.8406], ["N", 0.8539, 0.5165, 0.9768], ["Ga", 0.0803, 0.9883, 0.5112], ["Ga", 0.725, 0.8409, 0.1392], ["Ga", 0.2753, 0.638, 0.51], ["O", 0.3689, 0.2588, 0.3735], ["N", 0.6276, 0.6485, 0.4126], ["O", 0.4372, 0.7032, 0.0032], ["Ga", 0.7719, 0.0691, 0.7924], ["Ga", 0.9728, 0.4849, 0.0705], ["O", 0.1936, 0.3829, 0.4766], ["N", 0.622, 0.8324, 0.2585], ["Ga", 0.3778, 0.0271, 0.0982], ["Ga", 0.5115, 0.6818, 0.5194], ["O", 0.1388, 0.2135, 0.313], ["Ga", 0.3702, 0.7079, 0.1546], ["N", 0.8608, 0.7361, 0.3662], ["Ga", 0.9288, 0.2078, 0.0078], ["Ga", 0.5102, 0.4517, 0.1444], ["O", 0.9941, 0.9329, 0.941], ["Al", 0.8947, 0.8572, 0.6468], ["Ga", 0.6977, 0.8079, 0.8344], ["Ga", 0.8497, 0.3253, 0.7893], ["N", 0.2147, 0.6873, 0.6528], ["O", 0.0232, 0.1207, 0.0996], ["O", 0.9888, 0.323, 0.6133], ["N", 0.3781, 0.4426, 0.0514], ["Ga", 0.1196, 0.3334, 0.9181], ["O", 0.6063, 0.1631, 0.416], ["O", 0.6349, 0.4817, 0.0543], ["Al", 0.5792, 0.0368, 0.4767], ["Ga", 0.7212, 0.8029, 0.3876], ["O", 0.8578, 0.4648, 0.7189], ["Al", 0.4411, 0.8162, 0.9063], ["Ga", 0.2678, 0.1247, 0.3604], ["O", 0.7281, 0.4319, 0.2897], ["N", 0.9891, 0.264, 0.864], ["O", 0.3771, 0.7612, 0.7857], ["Ga", 0.51, 0.0214, 0.7624], ["N", 0.1124, 0.8756, 0.1402], ["Ga", 0.1609, 0.1805, 0.1594], ["N", 0.094, 0.0731, 0.6478], ["O", 0.9548, 0.9138, 0.529], ["N", 0.2689, 0.0727, 0.2033], ["O", 0.5467, 0.4086, 0.4462], ["O", 0.032, 0.5817, 0.792], ["O", 0.2062, 0.2953, 0.0655], ["N", 0.3671, 0.8587, 0.2045], ["O", 0.6513, 0.2477, 0.0379], ["Al", 0.0669, 0.6612, 0.671], ["Al", 0.0676, 0.8401, 0.8548], ["Al", 0.4913, 0.442, 0.5827], ["O", 0.6225, 0.1145, 0.8201], ["Ga", 0.2506, 0.0696, 0.6475], ["N", 0.8785, 0.3346, 0.1042], ["N", 0.2001, 0.9679, 0.4019], ["O", 0.7391, 0.8564, 0.9775], ["O", 0.1069, 0.7246, 0.9402], ["O", 0.5239, 0.05, 0.1706], ["N", 0.1136, 0.4738, 0.994], ["O", 0.5271, 0.3094, 0.2125], ["O", 0.6865, 0.9282, 0.4704], ["Al", 0.9262, 0.4495, 0.5852], ["Al", 0.0849, 0.992, 0.0482], ["O", 0.4691, 0.3085, 0.8591], ["Ga", 0.1121, 0.7275, 0.1003], ["Al", 0.5446, 0.1907, 0.1222], ["Ga", 0.371, 0.2539, 0.755], ["Ga", 0.004, 0.1932, 0.6905], ["Ga", 0.2177, 0.9194, 0.2441], ["Ga", 0.6681, 0.8743, 0.6168]]}, "structure_after_r2scan": {"lattice_angstrom": [[11.858, 0.016, 0.057], [0.016, 11.737, 0.016], [0.057, 0.016, 12.147]], "sites_fractional": [["O", 0.28, 0.1512, 0.5232], ["O", 0.1754, 0.4348, 0.2431], ["O", 0.3768, 0.9384, 0.9608], ["O", 0.0018, 0.7908, 0.7346], ["Al", 0.7438, 0.3832, 0.0188], ["O", 0.2551, 0.3008, 0.8518], ["O", 0.817, 0.5029, 0.5008], ["Ga", 0.8768, 0.6688, 0.2339], ["O", 0.8424, 0.1841, 0.7144], ["Al", 0.1391, 0.5855, 0.8943], ["Ga", 0.86, 0.3627, 0.2578], ["Ga", 0.6839, 0.4933, 0.4254], ["Ga", 0.7304, 0.6133, 0.0111], ["Ga", 0.145, 0.5898, 0.2711], ["Al", 0.2668, 0.8189, 0.7059], ["Al", 0.2271, 0.4605, 0.1062], ["N", 0.7766, 0.9182, 0.7368], ["O", 0.4246, 0.1701, 0.0345], ["Al", 0.3651, 0.6161, 0.73], ["Ga", 0.4965, 0.9252, 0.2681], ["O", 0.3017, 0.923, 0.6102], ["O", 0.992, 0.5906, 0.5736], ["O", 0.3777, 0.7496, 0.4522], ["N", 0.7403, 0.6791, 0.1512], ["Al", 0.1164, 0.3549, 0.3569], ["Ga", 0.6098, 0.6667, 0.255], ["O", 0.5625, 0.7665, 0.6289], ["Ga", 0.3529, 0.2964, 0.9801], ["O", 0.4814, 0.5969, 0.2056], ["O", 0.5673, 0.0124, 0.6203], ["N", 0.2363, 0.6292, 0.1402], ["Al", 0.2762, 0.0111, 0.8789], ["O", 0.8048, 0.7508, 0.5994], ["O", 0.1677, 0.6406, 0.4055], ["Ga", 0.876, 0.5715, 0.8332], ["Ga", 0.609, 0.2528, 0.8881], ["O", 0.9722, 0.3828, 0.3504], ["N", 0.7218, 0.6479, 0.8494], ["N", 0.3582, 0.0902, 0.7672], ["O", 0.3942, 0.326, 0.6201], ["Al", 0.3042, 0.2966, 0.5031], ["Ga", 0.332, 0.8968, 0.4621], ["O", 0.1958, 0.901, 0.81], ["O", 0.8256, 0.1015, 0.9397], ["N", 0.7128, 0.3695, 0.8651], ["O", 0.1888, 0.0653, 0.9755], ["Ga", 0.8713, 0.656, 0.4949], ["O", 0.2779, 0.5664, 0.8473], ["Ga", 0.6409, 0.5094, 0.7879], ["N", 0.407, 0.569, 0.5846], ["N", 0.0082, 0.6103, 0.1756], ["O", 0.8367, 0.9456, 0.1507], ["Ga", 0.8482, 0.9629, 0.0047], ["O", 0.4574, 0.9799, 0.4093], ["Ga", 0.5243, 0.2777, 0.3647], ["O", 0.619, 0.4575, 0.6513], ["O", 0.4877, 0.5569, 0.8139], ["Ga", 0.4049, 0.5555, 0.9417], ["O", 0.5551, 0.8852, 0.8372], ["N", 0.8557, 0.5197, 0.9771], ["Ga", 0.0826, 0.9879, 0.5103], ["Ga", 0.7234, 0.844, 0.1412], ["Ga", 0.2739, 0.6335, 0.5102], ["O", 0.3707, 0.2572, 0.3756], ["N", 0.6277, 0.6484, 0.4115], ["O", 0.4383, 0.703, 0.0002], ["Ga", 0.7714, 0.0703, 0.7918], ["Ga", 0.9728, 0.4868, 0.0711], ["O", 0.1959, 0.3862, 0.4726], ["N", 0.6219, 0.833, 0.2605], ["Ga", 0.3775, 0.0203, 0.0996], ["Ga", 0.51, 0.681, 0.5173], ["O", 0.1382, 0.2126, 0.3143], ["Ga", 0.3721, 0.7098, 0.1498], ["N", 0.8614, 0.7371, 0.3657], ["Ga", 0.928, 0.2094, 0.0074], ["Ga", 0.5083, 0.4529, 0.1416], ["O", 0.9918, 0.9331, 0.9434], ["Al", 0.8961, 0.8561, 0.6498], ["Ga", 0.6986, 0.8096, 0.8361], ["Ga", 0.8493, 0.3257, 0.7942], ["N", 0.2158, 0.6852, 0.6521], ["O", 0.0214, 0.123, 0.1005], ["O", 0.9929, 0.3253, 0.612], ["N", 0.3785, 0.4419, 0.049], ["Ga", 0.1194, 0.3319, 0.9209], ["O", 0.6089, 0.1623, 0.4122], ["O", 0.6349, 0.4845, 0.055], ["Al", 0.5799, 0.0366, 0.477], ["Ga", 0.7191, 0.802, 0.3871], ["O", 0.8564, 0.466, 0.7218], ["Al", 0.4407, 0.8152, 0.9026], ["Ga", 0.2678, 0.124, 0.3595], ["O", 0.7291, 0.4322, 0.2914], ["N", 0.9882, 0.2657, 0.8656], ["O", 0.3761, 0.762, 0.7841], ["Ga", 0.5101, 0.0216, 0.7588], ["N", 0.1104, 0.8768, 0.1414], ["Ga", 0.159, 0.1816, 0.1625], ["N", 0.0926, 0.071, 0.6466], ["O", 0.9599, 0.9073, 0.5323], ["N", 0.2689, 0.0739, 0.2031], ["O", 0.5494, 0.4071, 0.4497], ["O", 0.0342, 0.578, 0.7931], ["O", 0.2053, 0.2939, 0.0651], ["N", 0.3682, 0.8626, 0.1993], ["O", 0.6494, 0.2483, 0.0384], ["Al", 0.0675, 0.6601, 0.6744], ["Al", 0.0664, 0.8408, 0.8568], ["Al", 0.4945, 0.4386, 0.5851], ["O", 0.6216, 0.1147, 0.8189], ["Ga", 0.2504, 0.0705, 0.648], ["N", 0.8764, 0.3361, 0.1034], ["N", 0.2008, 0.9668, 0.4007], ["O", 0.7355, 0.8565, 0.9791], ["O", 0.1043, 0.7242, 0.9418], ["O", 0.5247, 0.0495, 0.1718], ["N", 0.1143, 0.4744, 0.9955], ["O", 0.5257, 0.3107, 0.2125], ["O", 0.688, 0.9274, 0.4717], ["Al", 0.9241, 0.4519, 0.5904], ["Al", 0.0831, 0.9931, 0.0482], ["O", 0.4686, 0.3077, 0.8593], ["Ga", 0.1114, 0.7275, 0.0996], ["Al", 0.543, 0.1904, 0.1228], ["Ga", 0.371, 0.255, 0.7563], ["Ga", 0.0032, 0.1937, 0.6879], ["Ga", 0.2155, 0.9202, 0.244], ["Ga", 0.6704, 0.8716, 0.6161]]}, "run_times": ["r²SCAN and HSE06 on the channel's crystal in our DFT code (8 atoms): 322 s on 16 vCPUs (Intel Xeon).", "melt, quench and vibrations of the glass with PET-MAD, 6 runs (129 atoms): 3,050 to 4,004 s each on 4 vCPUs (AMD EPYC).", "r²SCAN relaxation of the glass in our DFT code, 6 runs (129 atoms): 147 to 541 s each on 16 vCPUs (AMD EPYC, Intel Xeon).", "levels of the glass in our DFT code, once with HSE06 and twice with dielectric-dependent PBE0, 6 runs (129 atoms): 323 to 1,130 s each on 16 vCPUs (AMD EPYC, Intel Xeon).", "melt and quench of the insulator on the channel with PET-MAD, 10 runs (276 atoms): 1,274 to 2,020 s each on 16 vCPUs (AMD EPYC).", "r²SCAN relaxation of the stack in our DFT code, 10 runs (276 atoms): 225 to 588 s each on 16 vCPUs (AMD EPYC, Intel Xeon)."]}